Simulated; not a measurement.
{"formula": "BiCuP2Se6", "space_group": "R-3", "property": "large polarons", "method": {"name": "r²SCAN+rVV10, by Fröhlich's model and Feynman's solution of it, from the band masses, the Born charges and the vibrations at Γ, with the response to a field in r²SCAN", "program": "dft", "known_error": "In our tests on six simple semiconductors and halides, the electrons' coupling lay within 20% of the value that follows from measurements in five (listed by Devreese, arXiv:cond-mat/0004497) and was half of it in CuCl (whose measured phonon we took from memory), and holes, edges of d or f bands and compounds of Pb, Bi or Po weren't tested."}, "notes": ["Spin–orbit coupling is left out. Where an edge is made of the levels of Bi or Se, other than s levels, it can change that carrier's mass severalfold, and the other values change with the mass.", "Masses are in electron masses, at the polar phonons' energy from each band edge, and α is the Fröhlich coupling. The model leaves out short-range forces, which can trap a carrier whatever its α.", "Here k is in the reciprocal vectors of the cell that is given.", "The remaining notes are on the crystal's structure and ground state.", "r²SCAN+rVV10 puts Cu's and Ag's filled d levels too high, so such a compound's gap is typically 0.6 to 1.1 eV too narrow, and can close.", "With spin–orbit coupling a gap in r²SCAN+rVV10 is usually too narrow, so it needn't be nearer the real one than the gap without."], "caution": "Some of these results are doubtful; see the notes after them.", "structure": {"cell": {"a": 6.569, "c": 40.469}, "sites": [["Bi", "6c", 0, 0, 0.0909], ["Cu", "6c", 0, 0, 0.3837], ["P", "6c", 0, 0, 0.2205], ["P", "6c", 0, 0, 0.2765], ["Se", "18f", 0.0059, 0.3544, 0.3723], ["Se", "18f", 0.0093, 0.6245, 0.1272]], "relaxed_in": "r²SCAN+rVV10", "starting_structure": "a calculated one from the Open Quantum Materials Database"}, "values": {"electron_frohlich_coupling": 0.525, "electron_polaron_binding_meV": 9.4, "electron_polaron_mass_m_e": 0.23, "hole_frohlich_coupling": 1.21, "hole_polaron_binding_meV": 22, "hole_polaron_mass_m_e": 1.3, "mean_longitudinal_polar_phonon_meV": 18}, "ground_state": {"method": "r²SCAN+rVV10", "program": "dft", "energy_above_hull_meV_per_atom": 5, "magnetic_order": "none"}, "notes_on_the_results": {"notes": ["ε∞ is 9.28 and ε₀ is 15.0, and 1/ε∞ − 1/ε₀, as a mean over directions, is 0.0389. The longitudinal polar modes that screen most lie between 9 and 51 meV. One mean stands for them only roughly.", "Electrons, at Γ: the conductivity mass is 0.20, and α uses ⟨√m⟩² = 0.24. Summed over the polar modes, α is 0.52, and with a mean phonon of 18 meV the length √(ħ/2mω) is 30.1 Å. The polaron is bound by 9.4 meV, and its mass is 0.23. With the band's anisotropy, the coupling is taken to add to the polaron's mass as α = 0.63 would in a round band. By direction and band, the masses run from about 0.15 to 0.89 or more, so one mass stands for them only roughly.", "Holes, at a point near k = (0.21, 0.06, 0.47): the conductivity mass is 1.0, and α uses ⟨√m⟩² = 1.2. Summed over the polar modes, α is 1.21, and with a mean phonon of 18 meV the length √(ħ/2mω) is 13.3 Å. The polaron is bound by 22.1 meV, and its mass is 1.3. With the band's anisotropy, the coupling is taken to add to the polaron's mass as α = 1.44 would in a round band. By direction and band, the masses run from about 0.51 to 2.5 or more, so one mass stands for them only roughly.", "With so narrow a calculated gap, ε∞ and a light band's mass can be far off, and the polarons' values with them.", "The remaining notes are on the crystal's structure and ground state.", "The ground state's band edges weren't searched for again with spin–orbit coupling, so its gap with that may be too wide."]}, "run_times": {"this_property": ["r²SCAN+rVV10 finite-difference Γ-point phonons with their ground state (20 atoms, 32 k-points): 3.5 min on 16 vCPUs (AMD EPYC).", "r²SCAN DFPT permittivity and Born charges with their ground state (20 atoms, 32 k-points, 108-point k-mesh for the density and further k-points of its own for the field's response): 4.0 min on 16 vCPUs (AMD EPYC).", "r²SCAN+rVV10 single point with band energies, 2 runs (20 atoms, 25 k-points): 26 s (bands at 77 k-points) and 77 s (bands at 393 k-points) on 16 vCPUs (AMD EPYC).", "Together these used 2.5 vCPU-hours."]}}